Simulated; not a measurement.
{"formula": "Au2NiAl", "space_group": "P4/mmm", "property": "Bader charges", "method": {"name": "r²SCAN, with Bader's analysis of the density", "program": "our DFT code", "known_error": "In our tests on over 100 crystals, our DFT code's and VASP's mean charges of an element differed by 0.01 e in the median, and by about 0.3 e at most, in perchlorates, where our DFT code's match a calculation with all the electrons."}, "notes": ["A Bader charge is not an oxidation state: in a salt it's usually smaller, and in an alloy it also counts how the atoms share the space.", "Our own script averages the atoms' charges, and gives any maximum of the density on a bond between two like atoms of a non-metal or metalloid to those atoms.", "Electrons between the atoms, as in an electride, count as an atom's unless the density has a maximum there.", "The values leave out spin–orbit coupling."], "structure": {"cell": {"a": 4.034, "c": 3.62}, "sites": [["Au", "2e", 0, 0.5, 0.5], ["Ni", "1a", 0, 0, 0], ["Al", "1c", 0.5, 0.5, 0]], "relaxed_in": "r²SCAN", "starting_structure": "a calculated one from the Alexandria database"}, "values": {"mean_charges_e": {"Au": -1.02, "Ni": 0.14, "Al": 1.89}, "mean_basin_volumes_Å3": {"Au": 20.4, "Ni": 11.6, "Al": 6.6}}, "ground_state": {"method": "r²SCAN", "program": "our DFT code", "energy_above_hull_meV_per_atom": 97, "magnetic_order": "none"}, "run_times": {"this_property": ["Our DFT code, r²SCAN single point with Bader charges (4 atoms, 3,328 k-points): 12 s on 4 vCPUs (AMD EPYC)."]}}